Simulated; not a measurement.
{"formula": "VNi7As2", "space_group": "I4/mmm", "property": "magnetocrystalline anisotropy and orbital moments", "method": {"name": "r²SCAN with spin–orbit coupling, in the projected form, by second variation, summed by tetrahedra", "program": "dft", "known_error": "On 20 ferromagnetic metals in our tests, given their measured structures and orders, it had the measured easy direction for 16 and the anisotropy constant within a factor of two for 10, but another order can reverse its sign. r²SCAN has no unique form for spins that can tilt. On 60 random magnets with small cells, in the DFT code but with smearing, older PAW data and coarser k-meshes, the spin–orbit part in its multicollinear form, which we trust less, differed from the projected form's by a median of 21%, and had the other sign for 6. In the projected form, second variation came within 10% of self-consistent runs for 56 of the 58 of those that had both."}, "notes": ["The anisotropy is for 0 K, and includes the dipolar energy. We haven't tested the orbital moments against measurements.", "An element's sites are numbered as they come in the structure.", "The remaining notes are on the crystal's structure and ground state.", "r²SCAN can give a metal moments that are too large, or that the real one lacks, and can choose the wrong order."], "caution": "The crystal's structure or ground state is in some doubt; see the notes after the results.", "structure": {"cell": {"a": 3.58, "c": 19.198}, "sites": [["V", "2a", 0, 0, 0], ["Ni", "2b", 0, 0, 0.5], ["Ni", "4d", 0, 0.5, 0.25], ["Ni", "8g", 0, 0.5, 0.0903], ["As", "4e", 0, 0, 0.3293]], "relaxed_in": "r²SCAN", "starting_structure": "a calculated one from the Alexandria database"}, "values": {"anisotropy_constant_MJ_per_m3": 0.22, "anisotropy_energy_meV_per_magnetic_atom": 0.17, "easy_axis": "c", "direction_is_clear_of_the_k_point_error": true, "orbital_moments_μB": {"spins along c": {"V": -0.001, "Ni1": 0.01, "Ni3": -0.003}, "spins along a": {"V": 0.003, "Ni1": 0.008, "Ni3": -0.002}}}, "ground_state": {"method": "r²SCAN", "program": "dft", "energy_above_hull_meV_per_atom": 49, "magnetic_order": "antiferromagnetic", "kind_of_order_is_decided_in_this_method": false}, "notes_on_the_results": {"notes": ["In the calculated order, spins are parallel out to 8.01 Å, and opposed in all of the V–V pairs at 9.93 Å and in none at 10.13 Å. The real crystal's pattern can be another.", "Spin–orbit coupling is added to the collinear state by second variation. In r²SCAN the spin moments within atomic spheres are V ±0.73, Ni1 ±0.05 μB.", "The easy axis is c. Spins at right angles to it, along a, cost 0.165 meV per magnetic atom more, so K = 0.216 MJ/m³, to within about 0.039 from the k-points and how they are summed.", "In meV per magnetic atom, the energy along a less that along c is made of +0.110 from spin–orbit coupling in second variation with smearing, +0.061 from removing the smearing and −0.005 from the dipolar fields between the atoms (without a sample's shape). Half the change in each element's spin–orbit energy is V +0.001, Ni +0.117, As −0.009. That splits what two elements cause together equally between them, and would add up to the first part if second order were exact. The shares leave out what removing the smearing adds, so they are at best a rough guide to which element causes the anisotropy.", "Orbital moments are means over a site's atoms, projected on orthogonalised (Löwdin) atomic orbitals, in second variation, and positive where parallel to the atom's spin.", "The dipolar part is summed over the spin density of the run without spin–orbit coupling. It leaves out each atom's field on itself, taking an atom to be all the points that lie nearest to it.", "In its projected form, r²SCAN sees the spin density only along the direction that is being tested, so a tilt of the spins away from that direction has no exchange field.", "The finest k-mesh has 1,296 points. The directions' energies are summed on it by tetrahedra, which have no smearing but converge more slowly with the k-mesh. The density, the spin and orbital moments and the elements' shares have a Gaussian smearing of 0.1 eV. The PAW data and the cutoff, of 528 eV, are the defaults of the DFT code.", "The remaining notes are on the crystal's structure and ground state.", "The magnetic order is undecided, since the lowest states are too close to rank with confidence."]}, "run_times": {"this_property": ["r²SCAN single point (20 atoms, 162 k-points, spin-polarised): 25 s on 8 vCPUs (Intel Xeon).", "NumPy and SciPy, dipolar sum over the spin density: 7 s on 8 vCPUs (Intel Xeon).", "r²SCAN single point with force-theorem magnetic anisotropy, continued from the converged state, 2 runs (20 atoms, 162 k-points, spin-polarised): 98 s and 4.4 min (1,296-point k-mesh for the non-self-consistent bands) on 8 vCPUs (Intel Xeon).", "Together these used 52 vCPU-minutes."]}}